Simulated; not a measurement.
{"formula": "Y2As4O9", "space_group": "P-1", "property": "relaxed structure and formation energy", "method": {"name": "r²SCAN", "program": "dft", "known_error": "On oxides and halides in our tests, it missed measured formation enthalpies by 0.07 eV per atom and volumes by 1% on average. Its competing phases and elements may have used any of our builds. Put on one zero, their energies agreed within 0.13 meV per atom in nine of ten, but about one magnetic run in fifty ended in another state."}, "notes": ["A learned potential took the relaxation's first steps, and DFT finished it. No distortion of lower symmetry was looked for, except any that an order of spins or orbitals brings, so the crystal may be unstable against one.", "The hull is built from a list of measured and predicted phases of these elements, in the same method. Most of those were relaxed by a learned potential and then loosely by DFT, which in a few left the potential's cell as it was.", "In our tests the cohesive energies of 22 transition metals missed by 0.4 eV per atom on average, and a compound carries its elements' errors in proportion.", "A label such as Y1 counts that element's sites, in the structure's order.", "The formation energy is relative to hcp Y (ferromagnetic in r²SCAN, unlike the real metal; the moments lower that metal by about 40 meV per Y atom), black As (not its usual form) and O₂ molecules.", "Our list of phases has no other structure of this formula, so none was compared.", "The gap in r²SCAN is typically 20 to 30% too narrow, by our tests."], "values": {"formation_energy_eV_per_atom": -2.23, "energy_above_hull_meV_per_atom": 8, "cohesive_energy_eV_per_atom": 5.25, "band_gap_eV": 3.6, "gap_is_direct": false, "least_direct_gap_eV": 3.68, "density_g_per_cm3": 4.65, "volume_Å3_per_atom": 14.78, "magnetic_order": "none", "dimensions_of_bonding": 3, "is_polar": false, "nearest_neighbours_Å": {"As–O": 1.72, "Y–O": 2.27}, "neighbours": {"Y1": "8 O at 2.27 to 2.63 Å", "Y2": "9 O (8 at 2.29 to 2.53 and 1 at 2.89 Å)", "As1, As2, As3 and As4": "3 O at 1.72 to 1.89 Å [AsO₃ trigonal pyramid]", "O1, O4, O6 and O8": "1 As at 1.72 to 1.74 Å and 2 Y at 2.27 to 2.53 Å", "O2": "2 As at 1.80 Å (135° apart)", "O3": "2 As at 1.86 and 1.89 Å (116° apart) and 2 Y at 2.48 and 2.89 Å", "O5": "2 As at 1.84 and 1.85 Å (132° apart) and 1 Y at 2.39 Å", "O7 and O9": "1 As at 1.78 to 1.79 Å and 3 Y at 2.29 to 2.63 Å"}, "shortest_distances_of_other_pairs_Å": {"Y–Y": 3.57}, "lowest_mixture_of_other_formulas": [{"formula": "YAsO4", "space_group": "I4_1/amd", "share_of_atoms": 0.8, "formation_energy_eV_per_atom": -2.621, "structure_is_from": "the Materials Project"}, {"formula": "As2O3", "space_group": "P2_1/c", "share_of_atoms": 0.111, "formation_energy_eV_per_atom": -1.265, "structure_is_from": "the Materials Project"}, {"formula": "As", "share_of_atoms": 0.089}], "energy_above_that_mixture_meV_per_atom": 8}, "structure": {"cell": {"a": 6.7, "b": 7.444, "c": 9.613, "alpha": 95.73, "beta": 104.07, "gamma": 104.51}, "sites": [["Y", "2i", 0.2224, 0.0318, 0.409], ["Y", "2i", 0.2565, 0.5594, 0.3813], ["As", "2i", 0.1849, 0.2714, 0.0715], ["As", "2i", 0.2433, 0.4177, 0.7112], ["As", "2i", 0.3077, 0.8525, 0.7047], ["As", "2i", 0.3212, 0.743, 0.0846], ["O", "2i", 0.014, 0.729, 0.3332], ["O", "2i", 0.1001, 0.829, 0.0004], ["O", "2i", 0.1249, 0.6041, 0.645], ["O", "2i", 0.1274, 0.966, 0.6232], ["O", "2i", 0.1774, 0.5156, 0.1223], ["O", "2i", 0.2189, 0.247, 0.2528], ["O", "2i", 0.3427, 0.3743, 0.559], ["O", "2i", 0.3745, 0.8426, 0.2644], ["O", "2i", 0.4103, 0.8296, 0.5505]], "relaxed_in": "r²SCAN", "before_relaxation": {"source": "a guess, made by putting other elements into another crystal's structure, and relaxing or resizing it with learned potentials", "space_group": "P-1", "cell": {"a": 6.695, "b": 7.475, "c": 9.64, "alpha": 95.66, "beta": 103.6, "gamma": 104.4}, "sites": [["Y", "2i", 0.2226, 0.0304, 0.4096], ["Y", "2i", 0.2555, 0.5596, 0.3855], ["As", "2i", 0.1884, 0.2746, 0.0774], ["As", "2i", 0.2406, 0.4155, 0.7099], ["As", "2i", 0.3059, 0.8517, 0.7044], ["As", "2i", 0.3118, 0.7405, 0.0848], ["O", "2i", 0.0162, 0.7299, 0.3417], ["O", "2i", 0.092, 0.83, 0.0052], ["O", "2i", 0.1258, 0.6037, 0.6426], ["O", "2i", 0.1294, 0.9683, 0.6229], ["O", "2i", 0.172, 0.5156, 0.1286], ["O", "2i", 0.2126, 0.2469, 0.2565], ["O", "2i", 0.3476, 0.3752, 0.561], ["O", "2i", 0.3716, 0.8448, 0.2627], ["O", "2i", 0.4133, 0.8303, 0.5516]]}}, "notes_on_the_results": {"notes": ["Through its 8 O, Y1 shares a face with 1 Y, edges with 4 Y and 1 As, and corners with 6 As. Through its 9 O, Y2 shares a face with 1 Y, edges with 4 Y and 5 As, and corners with 2 As. Through their 3 O, As1 and As4 each share an edge with 1 Y, and corners with 1 Y and 2 As (As–O–As 132 to 135°). Through their 3 O, As2 and As3 each share edges with 2 Y, and corners with 3 Y and 1 As (As–O–As 116°).", "The relaxed crystal is itself among the listed phases, one built by analogy with a form of Sm₂As₄O₉.", "No moments survive from a start with parallel spins.", "The band gap is indirect, from the zone-boundary point k = (0.5, 0, 0) to Γ. The least direct gap lies at Γ. Here k is in the reciprocal axes of the conventional cell."]}, "run_times": {"relaxation_and_ground_state": ["The learned potential PET-MAD, first guess at the structure, which DFT may not use (30 atoms): 22 s on 4 vCPUs (AMD EPYC).", "r²SCAN single point, 2 runs (30 atoms): 11 s (24 k-points, spin-polarised) and 21 s (96 k-points) on 16 vCPUs (AMD EPYC).", "r²SCAN relaxation (30 atoms, 24 k-points, 7 steps): 20 s on 16 vCPUs (AMD EPYC).", "r²SCAN single point with band energies, 2 runs (30 atoms, 24 k-points): 13 s (bands at 30 k-points) and 23 s (bands at 91 k-points) on 16 vCPUs (AMD EPYC).", "Together these used 25 vCPU-minutes."]}}